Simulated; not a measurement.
{"formula": "Ni3Mn2Ti(PO4)6", "space_group": "P1", "property": "Bader charges", "method": {"name": "r²SCAN+U (U = 2.4 eV on Ni, 1.7 eV on Mn and 1.4 eV on Ti), with Bader's analysis of the density", "program": "our DFT code", "known_error": "In our tests on over 100 crystals, our DFT code's and VASP's mean charges of an element differed by 0.01 e in the median, and by about 0.3 e at most, in perchlorates, where our DFT code's match a calculation with all the electrons."}, "notes": ["Sites are numbered by element in the order of the structure's list, and are given only where an element's atoms differ by 0.05 e or more.", "A Bader charge is not an oxidation state: in a salt it's usually smaller, and in an alloy it also counts how the atoms share the space.", "Our own script averages the atoms' charges, and gives any maximum of the density on a bond between two like atoms of a non-metal or metalloid to those atoms.", "The remaining notes are on the crystal's structure and ground state.", "In our tests on oxides, the gap in r²SCAN with a U missed measured ones by 0.5 eV on average, and was about as often too wide as too narrow.", "r²SCAN+U can choose the wrong magnetic order, or give one to a crystal that really has none.", "With a U, an order of the d orbitals can distort a crystal far more than it really does."], "caution": "The crystal's structure or ground state is in some doubt; see the notes after the results.", "values": {"mean_charges_e": {"Ni": 1.48, "Mn": 1.94, "Ti": 2.46, "P": 3.89, "O": -1.42}, "charges_of_unlike_sites_e": {"O1": -1.19, "O2": -1.44, "O3": -1.45, "O4": -1.51, "O5": -1.24, "O6": -1.42, "O7": -1.5, "O8": -1.41, "O9": -1.42, "O10": -1.48, "O11": -1.33, "O12": -1.44, "O13": -1.42, "O14": -1.41, "O15": -1.43, "O16": -1.2, "O17": -1.4, "O18": -1.5, "O19": -1.43, "O20": -1.5, "O21": -1.51, "O22": -1.46, "O23": -1.5, "O24": -1.5}, "mean_basin_volumes_Å3": {"Ni": 8.8, "Mn": 8.8, "Ti": 7.0, "P": 2.8, "O": 14.7}}, "structure": {"cell": {"a": 8.159, "b": 8.161, "c": 8.5, "alpha": 117.2, "beta": 93.68, "gamma": 116.77}, "sites": [["Ni", "1a", 0, 0, 0], ["Ni", "1a", 0.2202, 0.572, 0.8098], ["Ni", "1a", 0.7233, 0.579, 0.311], ["Mn", "1a", 0.36, 0.2917, 0.6643], ["Mn", "1a", 0.8615, 0.2931, 0.1561], ["Ti", "1a", 0.5038, 0.9959, 0.4972], ["P", "1a", 0.112, 0.8038, 0.612], ["P", "1a", 0.3062, 0.4942, 0.1263], ["P", "1a", 0.4255, 0.076, 0.1828], ["P", "1a", 0.6133, 0.7727, 0.7024], ["P", "1a", 0.817, 0.4901, 0.9027], ["P", "1a", 0.9093, 0.0825, 0.4043], ["O", "1a", 0.0184, 0.9208, 0.7361], ["O", "1a", 0.0918, 0.3251, 0.0869], ["O", "1a", 0.1048, 0.2456, 0.5742], ["O", "1a", 0.1986, 0.7265, 0.6979], ["O", "1a", 0.2737, 0.0931, 0.0857], ["O", "1a", 0.2793, 0.9976, 0.6031], ["O", "1a", 0.331, 0.4612, 0.9401], ["O", "1a", 0.3475, 0.7233, 0.2684], ["O", "1a", 0.3985, 0.8614, 0.0455], ["O", "1a", 0.4029, 0.1074, 0.3726], ["O", "1a", 0.4438, 0.4648, 0.226], ["O", "1a", 0.4453, 0.5762, 0.6963], ["O", "1a", 0.5365, 0.8649, 0.6159], ["O", "1a", 0.6111, 0.317, 0.73], ["O", "1a", 0.6371, 0.2624, 0.2355], ["O", "1a", 0.7139, 0.6714, 0.5776], ["O", "1a", 0.7443, 0.1104, 0.4694], ["O", "1a", 0.7467, 0.9603, 0.9011], ["O", "1a", 0.7784, 0.4295, 0.0535], ["O", "1a", 0.8543, 0.8536, 0.3256], ["O", "1a", 0.857, 0.7118, 0.9672], ["O", "1a", 0.9345, 0.149, 0.259], ["O", "1a", 0.9656, 0.4429, 0.8378], ["O", "1a", 0.9762, 0.6232, 0.4103]], "relaxed_in": "r²SCAN+U (U = 2.4 eV on Ni, 1.7 eV on Mn and 1.4 eV on Ti)", "starting_structure": "a calculated one from the Materials Project"}, "ground_state": {"method": "r²SCAN+U", "program": "our DFT code", "energy_above_hull_meV_per_atom": 121, "magnetic_order": "antiferromagnetic"}, "notes_on_the_results": {"notes": ["The remaining notes are on the crystal's structure and ground state.", "The crystal's relaxation began in space group R3 with 36 atoms in the primitive cell, and didn't keep that symmetry."]}, "run_times": {"this_property": ["Our DFT code, r²SCAN+U single point with Bader charges (72 atoms, 72 k-points, spin-polarised): 9.9 min on 32 vCPUs (AMD EPYC)."]}}